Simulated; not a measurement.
{"formula": "Cu4W3MoO16", "space_group": "P1", "property": "magnetic ground state among collinear orders", "method": {"name": "r²SCAN+U (U = 3 eV on Cu, 3 eV on W and 2.7 eV on Mo)", "program": "dft", "known_error": "It can choose the wrong order, or give one to a crystal that really has none, and on three antiferromagnets of divalent Cu in our tests, r²SCAN with a U made the strongest coupling 1.3 to 1.9 times the measured one. Its competing phases and elements may have used any of our builds. Put on one zero, their energies agreed within 0.13 meV per atom in nine of ten, but about one magnetic run in fifty ended in another state."}, "notes": ["The moments are spins alone, and a site's is that within a sphere whose radius is about 0.4 of its atom's shortest bond.", "A label such as Cu1 counts that element's sites, in the structure's order.", "The values with spin–orbit coupling rest on a further run, with no atom moved and the spins started along c. All the others leave it out.", "In our tests on ten oxides and oxychlorides of divalent Cu, the gap in r²SCAN with a U missed measured ones by 0.4 eV on average, and was from 1.0 too narrow to 0.4 too wide."], "caution": "Some of these results are doubtful; see the notes after them.", "values": {"magnetic_order": "antiferromagnetic", "kind_of_order_is_decided_in_this_method": true, "net_moment_μB_per_formula_unit": 0.0, "site_moments_μB": {"Cu1": [0.73, -0.73], "Cu2": [0.73, -0.73], "Cu3": [0.73, -0.73], "Cu4": [0.73, -0.73], "O1": [0.09, -0.09], "O2": [0.09, -0.09], "O7": [0.1, -0.1], "O8": [0.1, -0.1], "O9": [0.04, -0.04], "O10": [0.05, -0.05], "O11": [0.04, -0.04], "O12": [0.05, -0.05], "O13": [0.05, -0.05], "O14": [0.04, -0.04], "O15": [0.03, -0.03], "O16": [0.04, -0.04]}, "with_spin_orbit": {"sizes_of_spin_moments_μB": {"Cu": 0.73}}, "without_it_on_the_same_k_points": {"sizes_of_spin_moments_μB": {"Cu": 0.73}}, "list_of_orders": [{"order": "the ground state's order (spins opposed in none of the Cu2–Cu4 pairs at 2.97 Å, all of the Cu1–Cu3 pairs at 3.12 Å, all of the Cu2–Cu3 pairs at 4.66 Å, all of the Cu1–Cu4 pairs at 4.68 Å and none of the Cu1–Cu2 pairs at 4.70 Å)", "energy_meV_per_magnetic_atom": -9.1}, {"order": "spins opposed in none of the Cu2–Cu4 pairs at 2.97 Å, all of the Cu1–Cu3 pairs at 3.12 Å, none of the Cu2–Cu3 pairs at 4.66 Å, all of the Cu1–Cu4 pairs at 4.68 Å and all of the Cu1–Cu2 pairs at 4.70 Å", "energy_meV_per_magnetic_atom": -7.5}, {"order": "spins opposed in none of the Cu2–Cu4 pairs at 2.97 Å, all of the Cu1–Cu3 pairs at 3.12 Å, all of the Cu2–Cu3 pairs at 4.66 Å, none of the Cu1–Cu4 pairs at 4.68 Å and none of the Cu1–Cu2 pairs at 4.70 Å", "energy_meV_per_magnetic_atom": -7.1}, {"order": "spins opposed in all of the Cu2–Cu4 pairs at 2.97 Å, all of the Cu1–Cu3 pairs at 3.12 Å, all of the Cu2–Cu3 pairs at 4.66 Å, all of the Cu1–Cu4 pairs at 4.68 Å and none of the Cu1–Cu2 pairs at 4.70 Å", "energy_meV_per_magnetic_atom": -6.1}, {"order": "parallel spins", "energy_meV_per_magnetic_atom": 0}]}, "structure": {"cell": {"a": 4.876, "b": 7.016, "c": 8.02, "alpha": 102.4, "beta": 92.92, "gamma": 90.35}, "sites": [["Cu", "1a", 0, 0, 0], ["Cu", "1a", 0.0037, 0.4989, 0.4954], ["Cu", "1a", 0.4937, 0.8363, 0.1496], ["Cu", "1a", 0.4946, 0.3366, 0.6469], ["W", "1a", -0.0072, 0.9928, 0.4766], ["W", "1a", 0.5022, 0.8428, 0.6721], ["W", "1a", 0.5031, 0.3438, 0.1739], ["Mo", "1a", -0.0077, 0.4932, 0.974], ["O", "1a", 0.1507, 0.2402, 0.5163], ["O", "1a", 0.1489, 0.7392, 0.0175], ["O", "1a", 0.1947, 0.9812, 0.7275], ["O", "1a", 0.196, 0.4803, 0.2302], ["O", "1a", 0.2949, 0.3549, 0.9222], ["O", "1a", 0.3008, 0.8546, 0.422], ["O", "1a", 0.344, 0.0952, 0.132], ["O", "1a", 0.3439, 0.5952, 0.6324], ["O", "1a", 0.6755, 0.3658, 0.3776], ["O", "1a", 0.6738, 0.5835, 0.1211], ["O", "1a", 0.6752, 0.8669, 0.8754], ["O", "1a", 0.6771, 0.085, 0.6215], ["O", "1a", 0.8164, 0.251, 0.0278], ["O", "1a", 0.8181, 0.751, 0.5276], ["O", "1a", 0.8177, 0.4689, 0.7739], ["O", "1a", 0.8203, 0.9678, 0.2732]], "relaxed_in": "r²SCAN+U (U = 3 eV on Cu, 3 eV on W and 2.7 eV on Mo)", "starting_structure": "a calculated one from the Materials Project"}, "ground_state": {"method": "r²SCAN+U", "program": "dft", "energy_above_hull_meV_per_atom": 0}, "notes_on_the_results": {"notes": ["By their coarse meshes of k-points, the list's energies can be several meV off.", "Spins are parallel out to 2.98 Å, and opposed in all of the Cu1–Cu3 pairs at 3.12 Å and in all of the Cu2–Cu4 pairs at 3.13 Å. The spins form (100) layers 2.5 Å apart, two up and two down.", "This is the lowest state found from 34 collinear starts. The list's distances and energies, per Cu, are from rougher runs with fewer k-points, on the structure relaxed from parallel spins. With the two compared states relaxed and with the full k-points, this state lies 9.2 meV per Cu below parallel spins. The list leaves out further states, from −5.4 up.", "The electrons with a U may settle in several states, and this is the lowest that a search found in this cell."]}}